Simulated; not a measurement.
{"material": "amorphous SiO₂/largely crystalline HfO₂ with an oxide layer of 75% Sm and 25% P", "family": "dipole layers between amorphous silica and largely crystalline hafnia", "design": {"dopant": "Sm", "codopant": "P", "share": 25}, "added_cations_1e14_per_cm2": {"P": 1.81, "Sm": 5.44}, "method": "Learned potentials made this structure. NEP89 quenched the two films, and PET-MAD relaxed them, and then, with every mass set to 25 u, melted the middle of the stack at 5000 K, held it at 3200 K for 4.5 ps, cooled it to 1400 K in 9 ps and then to 100 K, and relaxed it. r²SCAN in our DFT code at 500 eV (PAW, Γ point, dipole correction) then relaxed it for up to 12 steps, towards 0.12 eV/Å. Atoms tagged 0 stayed where the potentials put them, and those tagged 2 moved as one body. The undoped stacks' and crystalline oxides' values were calculated beforehand in our DFT code, with the same PAW files. A threshold shift is the vacuum step of a blank, which is the same stack with a layer of HfO₂, less this stack's. The learned potential is poor for open 4f shells, so it melted Y in place of Sm, and only the DFT relaxation tells the two apart. There Sm is trivalent, with its 4f electrons held in the core, so their levels are left out of the gap. In trials with P alone, no chain of bonds joined the silica to the hafnia in 3 of 16 cells. The shift of such a cell is that of two separate faces with the oxide between them, and not of a bonded gate stack.", "check_against_measurements": "This method missed its check: for six elements, differences between mean shifts were 0.32 V off, where 0.25 was allowed and predicting no change gives 0.44. That supports a large change's direction, and not its size. The other quantities are unchecked. No measured shift was compared for P. No measured shift was compared for Sm.", "limits": "There is no silicon channel, gate metal or fixed charge, and the layer was put at the interface by hand. The potentials have no explicit long-range electrostatics. PET-MAD's energies favour large dipoles more than r²SCAN's do, so it probably exaggerates differences between layers. The slab's free faces can set its gap. The melt's height is fixed by an assumed volume for each oxide, which the added thickness mostly repeats.", "note": "This is one small glass. Its step scatters from glass to glass by 0.6 to 1.2 V, depending on the layer, so only the mean of many is a prediction. A state's shares are as our DFT code divides it among the atoms, and another division would give other shares.", "caution": "Some of these results are doubtful; see the notes after them.", "zero_of_the_shifts": "The blank only adds HfO₂ to HfO₂, which should shift nothing, yet its vacuum step lies 0.26 ± 0.05 V from that of the stack with no layer, for an unknown cause. So the zero of these shifts is unsure by about that much, and those from the blank were mostly more negative than the measured ones.", "threshold_shift_of_all_cells_V": {"mean": -0.531, "standard_error": 0.08, "cells": 126, "mean_from_the_stack_with_no_layer": -0.278}, "left_out_of_the_mean_because": "the gap was under 0.2 eV", "r2SCAN": {"vacuum_step_hafnia_less_silica_eV": -3.787, "slab_gap_eV": 0.034, "highest_filled_state_shares": {"O": 0.95, "Si": 0.05, "Hf": 0.0, "P": 0.0, "Sm": 0.0}, "lowest_empty_state_shares": {"O": 0.41, "Si": 0.0, "Hf": 0.59, "P": 0.0, "Sm": 0.0}, "threshold_shift_V": 1.788, "largest_force_left_eV_per_angstrom": 0.088, "dopants": {"P": {"effective_coordination_number": 3.96, "oxygen_bond_angstrom": 1.532, "share_of_its_oxygens_on_Si": 0.12, "share_of_its_oxygens_on_Hf": 0.38}, "Sm": {"effective_coordination_number": 4.79, "oxygen_bond_angstrom": 2.312, "share_of_its_oxygens_on_Si": 0.41, "share_of_its_oxygens_on_Hf": 0.32}}, "Si_O_Si_bridges": 43, "oxygens_on_one_Si": 10, "O_O_bonds": 0}, "structure_from_the_learned_potentials": {"cell_angstrom": [10.5, 10.5, 30.0], "elements": "O O O O Si O O Si O O O Si O O Si O O Si O O O O O O O O O O Si O Si O Si O O Si O Si O O O O Si O Si O O Si O O Si Si Si O O Si O O O O O Si Si O Si Si O Si Si Si O O O O O O O O O O O Hf Hf O Hf Hf O O O O O O O O O O O O O Hf O Hf O Hf O O O Hf O O O O Hf O O O O O Hf O Hf O Hf Hf Hf Hf Hf Hf Hf Hf O O O Hf Hf O O Hf O O O Hf O Hf O O P O Sm O O O Sm O Sm Sm O P O O O O Sm Sm O O", "tags": "1011110101001111001100110100100110001000100101010101011100000001010010011121111122212121112221212222221212111222111122121121111121221222222211121111111111111111111111", "positions_angstrom": [[1.1, 1.707, 10.334], [8.316, 8.392, 5.651], [2.209, 0.484, 12.485], [0.002, 1.951, 12.801], [9.983, 3.105, 13.847], [8.79, 4.03, 13.106], [6.318, 6.711, 5.472], [1.404, 1.88, 11.936], [1.421, 1.264, 5.726], [4.686, 1.608, 12.571], [6.534, 1.057, 6.151], [5.37, 5.598, 6.164], [4.264, 9.364, 12.914], [4.476, 5.332, 9.879], [9.742, 1.232, 16.47], [0.54, 4.276, 14.178], [9.181, 1.003, 5.792], [1.27, 0.757, 9.023], [9.471, 2.341, 15.241], [6.816, 2.849, 12.119], [0.269, 9.429, 5.927], [5.67, 9.144, 5.959], [10.055, 7.962, 12.159], [3.181, 7.529, 9.07], [2.613, 5.385, 7.767], [6.906, 5.241, 11.341], [7.86, 4.992, 8.328], [8.038, 2.604, 7.509], [5.308, 5.496, 11.259], [3.978, 0.631, 5.927], [2.709, 4.539, 6.383], [9.135, 6.202, 10.235], [3.812, 7.853, 12.428], [3.137, 3.019, 6.68], [5.168, 0.045, 8.224], [8.206, 8.943, 8.551], [1.525, 9.778, 9.641], [0.126, 0.5, 6.31], [1.202, 4.577, 5.791], [2.591, 0.856, 8.096], [2.279, 3.139, 12.329], [9.595, 8.329, 7.973], [6.825, 8.054, 6.234], [2.575, 8.282, 11.442], [2.78, 1.459, 6.595], [2.947, 6.931, 13.471], [8.992, 4.563, 5.989], [9.718, 7.652, 10.619], [10.44, 6.802, 5.998], [4.626, 4.373, 12.249], [10.389, 5.257, 6.471], [2.019, 8.28, 9.891], [3.793, 6.082, 8.608], [0.671, 7.442, 9.883], [8.929, 3.773, 10.384], [5.41, 3.041, 12.934], [3.939, 5.173, 5.495], [8.042, 10.459, 7.986], [7.034, 8.044, 7.862], [0.086, 0.824, 7.922], [4.993, 6.322, 7.565], [9.786, 8.22, 6.357], [7.77, 4.099, 6.979], [8.572, 8.757, 10.131], [9.235, 4.966, 9.198], [3.75, 0.415, 13.09], [6.305, 4.276, 6.32], [5.329, 0.082, 6.601], [7.928, 3.98, 11.677], [7.97, 1.132, 6.874], [10.423, 5.112, 8.106], [5.025, 7.013, 11.799], [4.452, 5.191, 18.978], [9.951, 3.438, 20.673], [5.798, 7.125, 24.473], [10.053, 7.163, 20.871], [4.733, 3.572, 20.949], [5.213, 6.906, 17.319], [4.716, 1.931, 18.971], [4.835, 9.036, 18.853], [8.561, 1.873, 22.711], [1.841, 8.87, 24.1], [4.427, 0.122, 23.0], [2.884, 4.661, 16.136], [9.674, 3.623, 23.0], [5.861, 5.389, 20.456], [5.839, 5.368, 22.517], [7.512, 1.846, 18.901], [7.212, 0.095, 20.616], [7.677, 4.401, 17.184], [8.24, 7.119, 24.526], [2.988, 0.121, 24.524], [3.312, 5.372, 22.712], [2.166, 1.845, 18.954], [0.547, 7.123, 24.472], [7.497, 8.924, 18.764], [5.798, 3.621, 24.475], [0.59, 8.869, 22.515], [2.988, 3.621, 24.528], [1.84, 5.371, 24.1], [8.239, 0.12, 24.524], [7.093, 8.87, 24.101], [5.094, 9.444, 15.734], [1.841, 1.869, 24.1], [2.021, 6.858, 20.166], [0.589, 5.372, 22.514], [9.865, 0.394, 20.664], [1.07, 8.699, 20.397], [4.681, 7.205, 20.762], [3.311, 1.872, 22.711], [8.563, 8.87, 22.711], [8.56, 5.372, 22.71], [8.863, 7.286, 19.104], [7.16, 3.908, 20.153], [2.223, 6.778, 17.31], [0.5, 0.297, 16.152], [8.239, 3.622, 24.527], [5.839, 1.863, 22.518], [3.745, 7.279, 18.74], [0.588, 1.862, 22.516], [3.385, 3.458, 19.376], [4.709, 0.136, 20.856], [7.091, 1.869, 24.102], [6.106, 8.892, 20.389], [3.428, 0.176, 19.164], [0.722, 5.268, 20.381], [0.811, 1.834, 20.455], [8.61, 3.601, 18.7], [4.426, 3.622, 23.004], [6.131, 1.885, 20.397], [2.988, 7.121, 24.525], [5.839, 8.869, 22.517], [2.002, 3.658, 20.811], [9.677, 0.122, 22.999], [7.091, 5.371, 24.102], [3.311, 8.871, 22.71], [0.548, 3.623, 24.47], [4.426, 7.123, 23.001], [5.799, 0.122, 24.473], [0.547, 0.121, 24.472], [7.186, 6.932, 20.229], [8.592, 0.159, 19.019], [9.656, 5.399, 19.051], [9.677, 7.122, 22.998], [3.649, 0.69, 14.696], [8.908, 7.378, 17.123], [1.818, 5.298, 17.052], [1.968, 0.023, 20.681], [0.754, 8.752, 16.825], [0.11, 7.704, 15.009], [5.296, 3.549, 14.47], [2.324, 8.922, 18.716], [5.854, 5.035, 16.186], [3.458, 0.272, 17.103], [6.716, 8.298, 16.607], [2.654, 4.627, 13.798], [10.167, 8.935, 18.932], [3.708, 10.064, 15.794], [2.574, 9.079, 15.438], [7.072, 6.521, 15.292], [1.852, 4.626, 18.476], [0.397, 5.203, 16.601], [9.256, 6.046, 15.4], [1.128, 8.573, 13.405], [9.88, 2.028, 17.99], [8.54, 0.175, 16.904]]}, "structure_after_r2SCAN": {"cell_angstrom": [10.5, 10.5, 30.0], "elements": "O O O O Si O O Si O O O Si O O Si O O Si O O O O O O O O O O Si O Si O Si O O Si O Si O O O O Si O Si O O Si O O Si Si Si O O Si O O O O O Si Si O Si Si O Si Si Si O O O O O O O O O O O Hf Hf O Hf Hf O O O O O O O O O O O O O Hf O Hf O Hf O O O Hf O O O O Hf O O O O O Hf O Hf O Hf Hf Hf Hf Hf Hf Hf Hf O O O Hf Hf O O Hf O O O Hf O Hf O O P O Sm O O O Sm O Sm Sm O P O O O O Sm Sm O O", "tags": "1011110101001111001100110100100110001000100101010101011100000001010010011121111122212121112221212222221212111222111122121121111121221222222211121111111111111111111111", "positions_angstrom": [[1.064, 1.761, 10.277], [8.316, 8.392, 5.651], [2.234, 0.546, 12.362], [0.025, 1.966, 12.728], [9.998, 3.114, 13.754], [8.815, 4.075, 13.051], [6.318, 6.711, 5.472], [1.415, 1.937, 11.842], [1.421, 1.264, 5.726], [4.717, 1.65, 12.431], [6.534, 1.057, 6.151], [5.37, 5.598, 6.164], [4.287, 9.429, 12.801], [4.467, 5.36, 9.886], [9.829, 1.244, 16.308], [0.545, 4.28, 14.113], [9.181, 1.003, 5.792], [1.27, 0.757, 9.023], [9.45, 2.365, 15.135], [6.872, 2.851, 12.084], [0.269, 9.429, 5.927], [5.67, 9.144, 5.959], [10.005, 7.931, 12.156], [3.17, 7.54, 9.013], [2.613, 5.385, 7.767], [6.952, 5.252, 11.289], [7.86, 4.992, 8.328], [8.038, 2.604, 7.509], [5.366, 5.54, 11.206], [3.978, 0.631, 5.927], [2.709, 4.539, 6.383], [9.16, 6.18, 10.256], [3.885, 7.891, 12.356], [3.137, 3.019, 6.68], [5.168, 0.045, 8.224], [8.206, 8.943, 8.551], [1.509, 9.8, 9.699], [0.126, 0.5, 6.31], [1.202, 4.577, 5.791], [2.591, 0.856, 8.096], [2.294, 3.192, 12.209], [9.595, 8.329, 7.973], [6.825, 8.054, 6.234], [2.632, 8.26, 11.375], [2.78, 1.459, 6.595], [3.063, 6.993, 13.432], [8.992, 4.563, 5.989], [9.712, 7.648, 10.599], [10.44, 6.802, 5.998], [4.698, 4.404, 12.183], [10.389, 5.257, 6.471], [2.029, 8.292, 9.84], [3.793, 6.082, 8.608], [0.679, 7.456, 9.895], [8.969, 3.75, 10.357], [5.445, 3.054, 12.84], [3.939, 5.173, 5.495], [8.042, 10.459, 7.986], [7.034, 8.044, 7.862], [0.086, 0.824, 7.922], [4.993, 6.322, 7.565], [9.786, 8.22, 6.357], [7.77, 4.099, 6.979], [8.565, 8.744, 10.131], [9.235, 4.966, 9.198], [3.778, 0.475, 12.948], [6.305, 4.276, 6.32], [5.329, 0.082, 6.601], [7.955, 3.985, 11.615], [7.97, 1.132, 6.874], [10.423, 5.112, 8.106], [5.124, 7.058, 11.764], [4.6, 5.208, 18.775], [10.069, 3.466, 20.528], [5.923, 7.158, 24.311], [10.165, 7.186, 20.719], [4.84, 3.611, 20.785], [5.291, 7.032, 17.172], [4.835, 1.975, 18.814], [4.946, 9.111, 18.713], [8.686, 1.907, 22.548], [1.966, 8.904, 23.937], [4.552, 0.155, 22.838], [3.019, 4.662, 16.108], [9.799, 3.657, 22.838], [5.979, 5.408, 20.287], [5.964, 5.401, 22.355], [7.627, 1.86, 18.751], [7.322, 0.122, 20.47], [7.771, 4.429, 17.116], [8.365, 7.153, 24.363], [3.113, 0.154, 24.362], [3.437, 5.405, 22.549], [2.277, 1.896, 18.799], [0.672, 7.156, 24.309], [7.615, 8.946, 18.639], [5.923, 3.654, 24.312], [0.715, 8.903, 22.352], [3.114, 3.654, 24.365], [1.965, 5.404, 23.937], [8.364, 0.154, 24.361], [7.218, 8.903, 23.938], [5.193, 9.62, 15.552], [1.966, 1.902, 23.937], [2.13, 6.893, 20.039], [0.714, 5.405, 22.351], [9.977, 0.431, 20.531], [1.187, 8.726, 20.258], [4.8, 7.226, 20.591], [3.436, 1.906, 22.548], [8.688, 8.904, 22.548], [8.685, 5.405, 22.547], [8.972, 7.301, 18.933], [7.278, 3.918, 20.024], [2.337, 6.805, 17.198], [0.584, 0.364, 15.861], [8.364, 3.656, 24.365], [5.964, 1.896, 22.355], [3.869, 7.34, 18.578], [0.713, 1.896, 22.353], [3.495, 3.498, 19.218], [4.825, 0.184, 20.704], [7.216, 1.903, 23.939], [6.217, 8.922, 20.225], [3.537, 0.221, 19.009], [0.836, 5.304, 20.234], [0.932, 1.872, 20.301], [8.733, 3.616, 18.573], [4.551, 3.656, 22.841], [6.242, 1.918, 20.232], [3.114, 7.154, 24.362], [5.964, 8.902, 22.355], [2.126, 3.682, 20.672], [9.802, 0.155, 22.836], [7.216, 5.404, 23.939], [3.436, 8.904, 22.548], [0.673, 3.656, 24.307], [4.551, 7.156, 22.838], [5.924, 0.156, 24.311], [0.672, 0.155, 24.309], [7.288, 6.936, 20.05], [8.707, 0.176, 18.898], [9.77, 5.416, 18.918], [9.802, 7.155, 22.836], [3.629, 0.777, 14.551], [9.048, 7.384, 16.973], [1.925, 5.331, 16.959], [2.078, 0.068, 20.527], [0.794, 8.785, 16.686], [0.236, 7.699, 14.85], [5.277, 3.524, 14.382], [2.441, 8.959, 18.595], [5.866, 5.035, 16.107], [3.53, 0.356, 16.966], [6.878, 8.406, 16.362], [2.749, 4.685, 13.723], [10.255, 8.965, 18.835], [3.781, 10.159, 15.646], [2.7, 9.117, 15.342], [7.129, 6.525, 15.127], [1.933, 4.671, 18.387], [0.521, 5.248, 16.482], [9.372, 5.997, 15.085], [1.162, 8.785, 13.236], [9.991, 2.019, 17.833], [8.684, 0.132, 16.772]]}, "notes_on_the_results": {"known_limit": "Where our DFT code holds a lanthanide's 4f shell in the core, it uses pslibrary's PAW files with an added f projector. That projector was set by agreement with VASP, so a repeat in VASP isn't wholly independent. "}, "run_times": ["melt and quench of 2 cells with the learned potential PET-MAD, 64 runs (166 atoms): 2,978 to 6,451 s each on 4 vCPUs (AMD EPYC, Intel Xeon).", "r²SCAN relaxation in our DFT code, 128 runs (166 atoms): 169 to 1,270 s each on 16 vCPUs (AMD EPYC, Intel Xeon).", "HSE06 single point in our DFT code, 3 runs (166 atoms): 434 to 578 s each on 16 vCPUs (AMD EPYC)."]}